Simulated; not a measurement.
{"formula": "Ba3WO6", "space_group": "R-3", "property": "effective masses", "method": {"name": "r²SCAN without spin–orbit coupling or phonons, as the bare bands' conductivity masses, averaged over each edge's carriers at 300 K", "program": "The DFT code and BoltzTraP2 26.3.1", "known_error": "We have no test on bands as narrow as its holes', whose masses depend strongly on the functional, and whose real carriers often hop as small polarons, while in our tests the electrons' masses of 12 semiconductors were 8% off HSE06's."}, "notes": ["A carrier's mass is the harmonic mean over directions.", "The distance to the next band is the least at one k-point, among the states within 0.1 eV of the edge.", "Spin–orbit coupling on its heavy atoms can change the masses markedly.", "Coordinates of k are in the reciprocal axes of the conventional cell.", "The remaining notes are on the crystal's structure and ground state.", "In a wide-gap oxide of Ti, V, Nb, Ta, Mo or W, the gap in r²SCAN is typically 0 to 15% below the measured edge of absorption, by our tests."], "structure": {"cell": {"a": 10.314, "c": 12.033}, "sites": [["Ba", "18f", 0.0392, 0.269, 0.2076], ["W", "3a", 0, 0, 0], ["W", "3b", 0, 0, 0.5], ["O", "18f", 0.0245, 0.1633, 0.9059], ["O", "18f", 0.0229, 0.1674, 0.4105]], "relaxed_in": "r²SCAN", "starting_structure": "a calculated one from the Alexandria database"}, "values": {"electron_mass_mₑ": 1.1, "electron_masses_by_direction_mₑ": {"in the ab plane": 1.1, "along c": 1.3}, "electron_density_of_states_mass_mₑ": 2.3, "effective_density_of_conduction_states_at_300_K_per_cm3": 8.9e+19, "conduction_bottom_at": "zone-boundary point k = (0.5, 0.5, 0)", "distance_to_the_next_conduction_band_eV": 0.22, "hole_mass_mₑ": 8.4, "hole_masses_by_direction_mₑ": {"in the ab plane": 7.5, "along c": 11}, "hole_density_of_states_mass_mₑ": 15, "effective_density_of_valence_states_at_300_K_per_cm3": 1.5e+21, "valence_top_at": "near k = (0.08, 0.17, 1.07)", "distance_to_the_next_valence_band_eV": 0.0}, "ground_state": {"method": "r²SCAN", "program": "dft", "energy_above_hull_meV_per_atom": 66, "magnetic_order": "none"}, "notes_on_the_results": {"notes": ["The remaining notes are on the crystal's structure and ground state.", "The crystal lies 66 meV per atom above another structure of this formula, one built by analogy with a form of Sr₃WO₆, in space group P1."]}, "run_times": {"this_property": ["r²SCAN single point with band energies, 5 runs (20 atoms, 32 k-points): from 8 s (bands at 32 k-points) to 30 s (bands at 320 k-points) on 16 vCPUs, summing to 1.9 min.", "r²SCAN single point with band energies (20 atoms, 32 k-points, bands at 1 k-point): 9 s on 4 vCPUs (AMD EPYC).", "BoltzTraP2, band interpolation and Boltzmann transport (20 atoms, 11 bands, 491 irreducible k-points): 6 s on 4 vCPUs (AMD EPYC).", "Together these used 31 vCPU-minutes."]}}